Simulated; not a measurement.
{"formula": "EuOF", "space_group": "R-3m", "property": "orbital make-up of the electronic states", "method": {"name": "r²SCAN, with Löwdin's projections of the states", "program": "our DFT code", "known_error": "In our tests on 61 crystals, our DFT code and VASP agreed within 0.05 eV on a centre and 1 point on a share nine times in ten, but another choice of orbitals often changes a share by 10 to 60% of itself, and typically moves a centre by 0.1 eV, or by 0.3 for an early metal's d and 0.7 for a metal's p."}, "notes": ["Our DFT code projects the states on free atoms' orbitals, made orthogonal by Löwdin's method, and our own script averages over energy, so counts and shares are approximate.", "A shell's centre is the mean energy of the middle 80% of its filled states, over all its element's atoms, and its marks are the means around their 10% and 90% points. Its count includes its share of the bonds, so a formally empty shell has one too.", "What a shell has below the lowest energy that is counted, as in the 2s bands of N, O and F, is left out, so its count can be short.", "Energies are from the valence-band top, and states are counted down to −12 eV. A shell may have gaps between its marks, so its centre is a mean and needn't be a level. Weight in a distant band can pull a mark far out, and the centre too.", "The shares of the highest filled and the lowest empty state are means over any states that are degenerate with them. Those within 0.3 eV can differ, since a flatter band nearby can outweigh that state.", "The rest of the states lies in shells that aren't named, such as most elements' outer s, or in no orbital, as between the atoms. Most metals' empty p shells aren't projected on, so their neighbours' counts and shares take in part of that weight.", "The d shell of Eu is wide enough to take in part of the neighbours' states, so its weight in the filled states can be too high.", "These states are calculated without spin–orbit coupling, which would split Eu 4f.", "The remaining notes are on the crystal's structure and ground state.", "r²SCAN puts Eu's filled 4f levels too high, which narrows the gap of a compound of divalent Eu or closes it, and its volume can be 5% too small. It also binds trivalent Eu too weakly, by about 0.6 eV for each Eu atom beyond its usual error, in our test against measurement.", "Beside the open 4f shell of trivalent Ce, Eu or Yb, the gap in r²SCAN usually opens at the 4f levels, and was 4 to 8 times too narrow in our tests on five oxides.", "r²SCAN can choose the wrong magnetic order, or give one to a crystal that really has none."], "caution": "The crystal's structure or ground state is in some doubt; see the notes after the results.", "values": {"filled_shells": {"Eu 5d": {"electrons_per_atom": 1.1, "centre_eV": -3.18, "lower_mark_eV": -5.2, "upper_mark_eV": -1.3}, "Eu 4f": {"electrons_per_atom": 6.2, "centre_eV": -1.04, "lower_mark_eV": -1.9, "upper_mark_eV": -0.4}, "O 2p": {"electrons_per_atom": 4.8, "centre_eV": -1.86, "lower_mark_eV": -2.8, "upper_mark_eV": -0.8}, "F 2p": {"electrons_per_atom": 5.5, "centre_eV": -4.56, "lower_mark_eV": -5.2, "upper_mark_eV": -3.3}}, "shares_within_0.3_eV_of_the_valence_band_top_percent": {"Eu 4f": 60, "O 2p": 33, "Eu 5d": 3, "F 2p": 2, "the rest": 2}, "shares_within_0.3_eV_of_the_conduction_band_bottom_percent": {"Eu 4f": 84, "O 2p": 10, "F 2p": 2, "Eu 5d": 2, "the rest": 2}, "shares_of_the_highest_filled_state_percent": {"Eu 4f": 63, "O 2p": 30, "F 2p": 3, "the rest": 5}, "shares_of_the_lowest_empty_state_percent": {"Eu 4f": 93, "O 2p": 3, "F 2p": 1, "Eu 5d": 1, "the rest": 2}}, "structure": {"cell": {"a": 3.892, "c": 19.261}, "sites": [["Eu", "6c", 0, 0, 0.2421], ["O", "6c", 0, 0, 0.1224], ["F", "6c", 0, 0, 0.3705]], "relaxed_in": "r²SCAN", "starting_structure": "a calculated one from the Materials Project"}, "ground_state": {"method": "r²SCAN", "program": "our DFT code", "energy_above_hull_meV_per_atom": 0, "magnetic_order": "antiferromagnetic", "kind_of_order_is_decided_in_this_method": false}, "notes_on_the_results": {"notes": ["The remaining notes are on the crystal's structure and ground state.", "Its Eu has a moment of about 6 μB, which marks it as trivalent, or nearly so. The real trivalent ion has no moment in its ground state, since its orbital moment, which is left out here, cancels its spin. r²SCAN also puts its one empty majority-spin 4f level at or just above the Fermi level, which closes any real gap or makes it far too narrow.", "The magnetic order is undecided, since the lowest states are too close to rank with confidence.", "The gap depends on the order: in r²SCAN and on the same k-points, another state, with a net moment of 6.0 μB per formula unit, has a gap that is 0.15 eV narrower."]}, "run_times": {"this_property": ["Our DFT code, r²SCAN single point with density of states (12 atoms, 9×9×9 k-mesh, 17×17×17 k-mesh for the density of states, spin-polarised): 63 s on 16 vCPUs (AMD EPYC)."]}}